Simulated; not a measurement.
{"formula": "VMoSe4", "space_group": "P-6m2", "property": "orbital make-up of the electronic states", "method": {"name": "r²SCAN+rVV10, with Löwdin's projections of the states", "program": "our DFT code", "known_error": "In our tests on 61 crystals, our DFT code and VASP agreed within 0.05 eV on a centre and 1 point on a share nine times in ten, but another choice of orbitals often changes a share by 10 to 60% of itself, and typically moves a centre by 0.1 eV, or by 0.3 for an early metal's d and 0.7 for a metal's p."}, "notes": ["Our DFT code projects the states on free atoms' orbitals, made orthogonal by Löwdin's method, and our own script averages over energy, so counts and shares are approximate.", "A shell's centre is the mean energy of the middle 80% of its filled states, over all its element's atoms, and its marks are the means around their 10% and 90% points. Its count includes its share of the bonds, so a formally empty shell has one too.", "Energies are from the valence-band top, and states are counted down to −17 eV. A shell may have gaps between its marks, so its centre is a mean and needn't be a level. Weight in a distant band can pull a mark far out, and the centre too.", "The shares of the highest filled and the lowest empty state are means over any states that are degenerate with them. Those within 0.3 eV can differ, since a flatter band nearby can outweigh that state.", "The rest of the states lies in shells that aren't named, such as most elements' outer s, or in no orbital, as between the atoms. Most metals' empty p shells aren't projected on, so their neighbours' counts and shares take in part of that weight.", "These states are calculated without spin–orbit coupling, which would split Se 4p.", "The remaining notes are on the crystal's structure and ground state.", "r²SCAN+rVV10 can choose the wrong magnetic order, or give one to a crystal that really has none."], "caution": "The crystal's structure or ground state is in some doubt; see the notes after the results.", "values": {"filled_shells": {"V 3d": {"electrons_per_atom": 3.8, "centre_eV": -2.41, "lower_mark_eV": -5.9, "upper_mark_eV": -0.9}, "Mo 4d": {"electrons_per_atom": 5.2, "centre_eV": -2.86, "lower_mark_eV": null, "upper_mark_eV": -0.7}, "Se 4p": {"electrons_per_atom": 4.3, "centre_eV": -3.32, "lower_mark_eV": -5.5, "upper_mark_eV": -1.3}}, "shares_within_0.3_eV_of_the_valence_band_top_percent": {"Mo 4d": 49, "Se 4p": 37, "V 3d": 8, "the rest": 6}, "shares_within_0.3_eV_of_the_conduction_band_bottom_percent": {"V 3d": 82, "Se 4p": 11, "the rest": 6}, "shares_of_the_highest_filled_state_percent": {"Mo 4d": 53, "Se 4p": 42, "the rest": 5}, "shares_of_the_lowest_empty_state_percent": {"V 3d": 75, "Se 4p": 13, "Mo 4d": 1, "the rest": 11}, "other_spins_edge_below_the_valence_band_top_eV": 0.01, "other_spins_edge_above_the_conduction_band_bottom_eV": 0.04, "top_and_bottom_have_opposite_spins": true}, "structure": {"cell": {"a": 3.318, "c": 12.968}, "sites": [["V", "1a", 0, 0, 0], ["Mo", "1d", "1/3", "2/3", 0.5], ["Se", "2g", 0, 0, 0.3725], ["Se", "2h", "1/3", "2/3", 0.1223]], "relaxed_in": "r²SCAN+rVV10", "starting_structure": "a calculated one from the Open Quantum Materials Database"}, "ground_state": {"method": "r²SCAN+rVV10", "program": "our DFT code", "energy_above_hull_meV_per_atom": 3, "magnetic_order": "ferromagnetic", "kind_of_order_is_decided_in_this_method": false}, "notes_on_the_results": {"notes": ["Part of Mo 4d lies far down, among the s bands, which pull its lower mark down to −7.4 eV, so that isn't given as a value.", "The remaining notes are on the crystal's structure and ground state.", "The magnetic order is undecided, since the lowest states are too close to rank with confidence.", "Calculated moments can open a gap as narrow as this crystal's in one that is really a metal, as r²SCAN's do in TaSe₂, though a real gap may also be wider."]}, "run_times": {"this_property": ["Our DFT code, r²SCAN+rVV10 single point with density of states (6 atoms, 300 k-points, 1,805-point k-mesh for the density of states, spin-polarised): 29 s on 16 vCPUs (AMD EPYC)."]}}